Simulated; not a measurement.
{"formula": "Ni2SnTe2", "space_group": "P6_3/mmc", "property": "Bader charges", "method": {"name": "r²SCAN+rVV10, with Bader's analysis of the density", "program": "our DFT code", "known_error": "In our tests on over 100 crystals, our DFT code's and VASP's mean charges of an element differed by 0.01 e in the median, and by about 0.3 e at most, in perchlorates, where our DFT code's match a calculation with all the electrons."}, "notes": ["A Bader charge is not an oxidation state: in a salt it's usually smaller, and in an alloy it also counts how the atoms share the space.", "Our own script averages the atoms' charges, and gives any maximum of the density on a bond between two like atoms of a non-metal or metalloid to those atoms.", "Electrons between the atoms, as in an electride, count as an atom's unless the density has a maximum there.", "The values leave out spin–orbit coupling."], "values": {"mean_charges_e": {"Ni": -0.19, "Sn": 0.57, "Te": -0.09}, "mean_basin_volumes_Å3": {"Ni": 13.3, "Sn": 18.7, "Te": 29.0}}, "structure": {"cell": {"a": 3.866, "c": 15.957}, "sites": [["Ni", "4e", 0, 0, 0.1665], ["Sn", "2c", "1/3", "2/3", 0.25], ["Te", "4f", "1/3", "2/3", 0.5909]], "relaxed_in": "r²SCAN+rVV10", "starting_structure": "a calculated one, made by putting other elements into a structure from the Materials Project or the Crystallography Open Database and relaxing it with the learned potential PET-OMat"}, "ground_state": {"method": "r²SCAN+rVV10", "program": "our DFT code", "energy_above_hull_meV_per_atom": 0, "magnetic_order": "none"}, "run_times": {"this_property": ["Our DFT code, r²SCAN+rVV10 single point with Bader charges (10 atoms, 676 k-points): 33 s on 4 vCPUs (AMD EPYC)."]}}